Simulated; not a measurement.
{"formula": "Lu3Ga5O12", "space_group": "Ia-3d", "property": "thermal expansion", "method": {"name": "the quasi-harmonic approximation to first order (Grüneisen's relation), by finite displacements in r²SCAN", "program": "The DFT code for the forces and stresses, with our own scripts for the phonons and their sums", "known_error": "In our test of r²SCAN on 31 insulators without moments, mostly simple and all bonded in three dimensions, the mean coefficient near 300 K was typically 9% from the measured one, and nine in ten were within 20%."}, "notes": ["The phonons are frozen waves at one special wavevector, in a supercell of 160 atoms, with the crystal pulled and pushed by up to 0.8%.", "The modes and the stiffness are kept as at 0 K, so above 300 K a real crystal's coefficient usually rises further than these do.", "The full quasi-harmonic approximation, which lets the crystal soften as it swells and here, as a simplification, takes each frequency as a straight line in the strain, tends to overshoot in insulators.", "In our test, a finer set of wavevectors typically moved the Grüneisen parameter of a group of modes by under 0.1, but by up to 0.4, and its mean frequency by up to 6%.", "The listed modes are at the volume of 0 K, and their Grüneisen parameters are for pressure from all sides. A single mode's is less sure than a group's, above all at a low frequency.", "Left out are defects, melting and other changes of phase, and any anharmonicity beyond the modes' shift with strain.", "A mean coefficient is over the directions, and at one temperature unless a range is named. The bulk moduli are Reuss's bound. Those at 0 and 300 K are the static lattice's at those temperatures' volumes, so they have only the softening that comes from swelling. The modes are grouped by frequency, and their Grüneisen parameters are weighted by heat capacity. Those, the thermal pressures and any compliances are at the volume of 0 K with zero-point motion, and the mean coefficient is the thermal pressure over three times the modulus there.", "The remaining notes are on the crystal's structure and ground state.", "The gap in r²SCAN is typically 20 to 30% too narrow, by our tests."], "structure": {"cell": {"a": 12.172}, "sites": [["Lu", "24c", 0.125, 0, 0.25], ["Ga", "16a", 0, 0, 0], ["Ga", "24d", 0.375, 0, 0.25], ["O", "96h", 0.0266, 0.0569, 0.6505]], "relaxed_in": "r²SCAN", "starting_structure": "a calculated one from the Materials Project"}, "values": {"mean_linear_expansion_at_300_K_1e-6_per_K": 7.3, "mean_linear_expansion_by_temperature_1e-6_per_K": {"100 K": 3.2, "200 K": 5.9, "300 K": 7.3, "400 K": 8.1, "500 K": 8.5, "700 K": 8.9, "1000 K": 9.1, "1300 K": 9.2}, "mean_linear_expansion_from_300_to_1000_K_1e-6_per_K": 8.6, "fully_quasi_harmonic_expansion_at_300_K_1e-6_per_K": 7.5, "mean_gruneisen_parameter_at_300_K": 1.39, "mean_frequency_by_third_of_the_modes_cm-1": {"lowest": 147, "middle": 331, "highest": 599}, "gruneisen_parameter_by_third_of_the_modes": {"lowest": 1.5, "middle": 1.4, "highest": 1.2}, "part_of_mean_expansion_by_third_of_the_modes_1e-6_per_K": {"lowest": 3.3, "middle": 2.5, "highest": 1.5}, "thermal_pressure_at_300_K_MPa_per_K": 3.9, "zero_point_swelling_percent_of_volume": 0.69, "volume_at_300_K_Å3_per_atom": 11.39, "density_at_300_K_g_per_cm3": 7.77, "static_bulk_modulus_GPa": 183, "bulk_modulus_at_0_K_GPa": 178, "bulk_modulus_at_300_K_GPa": 175, "heat_capacity_at_constant_pressure_at_300_K_J_per_K_mol_atoms": 19.3, "specific_heat_at_300_K_J_per_g_K": 0.362, "calculated_wavevectors": [{"at": "H", "modes_as_cm-1_and_gruneisen_parameter": [[77, 1.1], [77, 1.1], [77, 1.1], [77, 1.1], [77, 1.1], [77, 1.1], [78, 1.6], [78, 1.6], [78, 1.6], [78, 1.6], [78, 2.2], [78, 2.2], [100, 2.7], [100, 2.7], [100, 2.7], [100, 2.7], [100, 2.8], [100, 2.8], [100, 2.8], [100, 2.8], [100, 2.8], [100, 2.8], [115, 1.7], [115, 1.7], [115, 1.7], [115, 1.7], [121, 1.6], [121, 1.6], [121, 1.6], [121, 1.6], [121, 1.6], [121, 1.6], [135, 1.2], [135, 1.2], [135, 1.2], [135, 1.2], [135, 1.2], [135, 1.2], [136, 3.2], [136, 3.2], [140, 0.9], [140, 0.9], [140, 0.9], [140, 0.9], [140, 0.9], [140, 0.9], [152, 1.0], [152, 1.0], [170, 0.97], [170, 0.97], [170, 0.97], [170, 0.97], [178, 1.1], [178, 1.1], [178, 1.1], [178, 1.1], [178, 1.1], [178, 1.1], [182, 0.99], [182, 0.99], [182, 0.99], [182, 0.99], [182, 0.99], [182, 0.99], [193, 1.59], [193, 1.59], [221, 1.53], [221, 1.53], [222, 0.95], [222, 0.95], [222, 0.95], [222, 0.95], [222, 0.95], [222, 0.95], [231, 1.55], [231, 1.55], [231, 1.55], [231, 1.55], [231, 1.55], [231, 1.55], [248, 1.65], [248, 1.65], [248, 1.65], [248, 1.65], [260, 1.19], [260, 1.19], [260, 1.19], [260, 1.19], [260, 1.19], [260, 1.19], [267, 0.69], [267, 0.69], [275, 1.22], [275, 1.22], [275, 1.22], [275, 1.22], [275, 1.22], [275, 1.22], [286, 1.76], [286, 1.76], [286, 1.76], [286, 1.76], [286, 1.76], [286, 1.76], [305, 1.44], [305, 1.44], [305, 1.44], [305, 1.44], [305, 1.44], [305, 1.44], [314, 1.06], [314, 1.06], [314, 1.06], [314, 1.06], [334, 1.56], [334, 1.56], [334, 1.56], [334, 1.56], [334, 1.56], [334, 1.56], [335, 1.41], [335, 1.41], [335, 1.41], [335, 1.41], [340, 1.14], [340, 1.14], [340, 1.14], [340, 1.14], [340, 1.14], [340, 1.14], [353, 1.42], [353, 1.42], [358, 1.65], [358, 1.65], [358, 1.65], [358, 1.65], [358, 1.65], [358, 1.65], [364, 1.19], [364, 1.19], [364, 1.19], [364, 1.19], [364, 1.19], [364, 1.19], [379, 1.67], [379, 1.67], [390, 1.34], [390, 1.34], [390, 1.34], [390, 1.34], [394, 1.45], [394, 1.45], [394, 1.45], [394, 1.45], [394, 1.45], [394, 1.45], [455, 1.21], [455, 1.21], [455, 1.21], [455, 1.21], [455, 1.21], [455, 1.21], [466, 1.06], [466, 1.06], [466, 1.06], [466, 1.06], [466, 1.06], [466, 1.06], [484, 0.89], [484, 0.89], [484, 0.89], [484, 0.89], [484, 0.89], [484, 0.89], [486, 1.08], [486, 1.08], [486, 1.08], [486, 1.08], [500, 1.14], [500, 1.14], [500, 1.14], [500, 1.14], [500, 1.14], [500, 1.14], [517, 1.09], [517, 1.09], [527, 1.04], [527, 1.04], [527, 1.04], [527, 1.04], [527, 1.04], [527, 1.04], [582, 1.65], [582, 1.65], [582, 1.65], [582, 1.65], [599, 1.59], [599, 1.59], [599, 1.59], [599, 1.59], [619, 1.49], [619, 1.49], [619, 1.49], [619, 1.49], [619, 1.49], [619, 1.49], [623, 1.51], [623, 1.51], [623, 1.51], [623, 1.51], [623, 1.51], [623, 1.51], [671, 1.28], [671, 1.28], [671, 1.28], [671, 1.28], [671, 1.28], [671, 1.28], [689, 1.31], [689, 1.31], [706, 1.18], [706, 1.18], [706, 1.18], [706, 1.18], [706, 1.18], [706, 1.18], [727, 1.19], [727, 1.19], [727, 1.19], [727, 1.19], [727, 1.19], [727, 1.19], [732, 1.18], [732, 1.18], [753, 1.14], [753, 1.14], [753, 1.14], [753, 1.14], [753, 1.14], [753, 1.14]]}]}, "ground_state": {"method": "r²SCAN", "program": "dft", "energy_above_hull_meV_per_atom": 0, "magnetic_order": "none"}, "notes_on_the_results": {"notes": ["The wavevectors were chosen by the learned potentials PET-MAD and PET-OMat, which give 7.3 and 8.7 × 10⁻⁶/K for the mean coefficient at 300 K, on structures that the potentials relaxed and DFT didn't. In our tests on smaller cells such a set typically missed a denser one's mean coefficient by 1%, and one time in ten by 4%.", "No mode at these wavevectors has a negative Grüneisen parameter.", "In DFT the crystal has no imaginary mode at the wavevectors that were calculated for these numbers, near the volume that zero-point motion gives it. It is stable throughout the zone in the learned potentials PET-MAD and PET-OMat, on structures that the potentials relaxed and DFT didn't.", "A separate calculation of its harmonic spectrum, by frozen waves, found no imaginary mode at its own wavevectors."]}, "run_times": {"this_property": ["The learned potential PET-MAD, relaxation, and quasi-harmonic phonons in supercells (80-atom unit cell): 2.5 min on 16 vCPUs (Intel Xeon).", "The learned potential PET-OMat, relaxation, and quasi-harmonic phonons in supercells (80-atom unit cell): 2.3 min on 16 vCPUs (Intel Xeon).", "r²SCAN single point, 24 runs: from 13 s (80 atoms, 3×3×3 k-mesh) to 2.8 min (160 atoms, 8 k-points) on 16 vCPUs (AMD EPYC), summing to 25 min.", "Together these used 8.0 vCPU-hours."]}}